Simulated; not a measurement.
{"formula": "Ga3AlAs4", "space_group": "P-43m", "property": "a dopant's or impurity's charge states, levels and formation energy", "of": {"defect": "Bi on Al's site"}, "series": ["Guests on Al's site in Ga3AlAs4 (P-43m)", "Bi on Al's site in different crystals"], "results": {"r²SCAN": {"method": {"name": "r²SCAN supercell at one k-point, searched from several starting structures in PBEsol, corrected for its size, and set against HSE06's band edges, with the energies of the states that are stable or nearly so from a larger supercell of 96 atoms at four k-points", "program": "VASP 6.6.1 for the supercells and the alignment of the band edges, and our DFT code for the host's permittivities, gap in HSE06 and competing phases, with our own scripts for the search, the relaxations and the size correction", "known_error": "As it's run here, against 16 measured levels of s and p elements on a site (12 in Si or Ge), this method was 0.09 eV off on average, or 7% of the gap (34% at worst), where guessing mid-gap is 31% off. That passed our mark. It gave no value for 2 more. The tests of the method as it's run here weren't blind: the calculation, and our rules for which values count, were refined after results on those cases had been seen, though nothing was fitted to them. Formation energies were checked only for 8 interstitial 3d metals in Si, and were 0.43 eV (16%) from measured ones on average, and mostly too low.", "formation_energies": "They are VASP's, all shifted by under 0.01 eV, which is our DFT code's difference from it on single points at a charge of +1, each with its own elements. That is because VASP's PAW files here are lighter."}, "values": {"host_band_gap_in_HSE06_eV": 1.67, "stable_charges": [2, 1, 0], "transition_levels": [{"charges": "+2/+1", "above_valence_band_eV": 0.36, "below_conduction_band_eV": 1.31}, {"charges": "+1/0", "above_valence_band_eV": 0.91, "below_conduction_band_eV": 0.77}], "formation_energy_with_fermi_level_at_valence_band_top_eV": {"+2": 0.54, "+1": 0.9, "0": 1.81, "-1": 3.94, "-2": 5.92}, "formation_energy_with_fermi_level_in_mid_gap_eV": 1.74, "growth_for_these_energies": {"favours_the_defect": "most", "chemical_potentials_from_elements_at_0_K_eV": {"Bi": 0.0, "Al": -1.2}, "in_equilibrium_with": ["solid BiAs (structure by analogy)", "solid AlAs from the Materials Project"]}, "unpaired_electrons": {"+2": 0, "+1": 1, "0": 0}}, "bader_charges": {"method": "Bader's partition of r²SCAN's density in our DFT code, on VASP's structures and spins, in units of e. They are usually much smaller than formal charges.", "by_the_cell's_charge": {"+2": {"guest": 0.61, "atom_that_it_replaces": 2.1, "nearest_neighbours": [{"element": "As", "count": 4, "mean_charge": -0.58, "in_the_perfect_crystal": -1.1}]}, "+1": {"guest": 0.66, "atom_that_it_replaces": 2.1, "nearest_neighbours": [{"element": "As", "count": 4, "mean_charge": -0.68, "in_the_perfect_crystal": -1.1}]}, "0": {"guest": 0.7, "atom_that_it_replaces": 2.1, "nearest_neighbours": [{"element": "As", "count": 4, "mean_charge": -0.78, "in_the_perfect_crystal": -1.1}]}}}, "second_code": {"method": "Our DFT code repeated the stable states in r²SCAN as single points on VASP's structures and spins, with its own PAW files and its own energies of the elements. It then searched each for a lower electronic state, with the spin free and the atoms held. The structures, the band edges, any change in a larger supercell and any hydrogen-like estimate are taken from the first calculation, so those aren't checked.", "levels_above_valence_band": {"(+2/+1)": {"VASP_eV": 0.36, "dft_eV": 0.38, "difference_as_percent_of_the_gap": 1.1}, "(+1/0)": {"VASP_eV": 0.91, "dft_eV": 0.92, "difference_as_percent_of_the_gap": 0.7}}, "formation_energy_from_the_elements_in_mid_gap": {"VASP_eV": 2.94, "dft_eV": 2.94, "difference_as_percent": -0.1}, "search_by_charge": {"+2": "It found no state more than 0.05 eV lower.", "+1": "It found no state more than 0.05 eV lower.", "0": "It found no state more than 0.05 eV lower."}}, "g0w0": {"method": "Our DFT code ran G₀W₀ from r²SCAN, without spin–orbit coupling, on the host's own cell, with a k-mesh of 3×3×3, and on the defect's closed shells, with the supercell's 48 sites and one k-point. A closed shell's quasiparticle gives the level with the atoms held, and our own code corrects that for the cell's size, taking its charge as a point. VASP's energy of the relaxation that follows is added where an electron leaves, and subtracted where one arrives. A level that takes several electrons at once is the mean of its steps. These levels weren't converged in the cell's size or checked against measurements, and a d or f level can depend strongly on the functional from which G₀W₀ starts.", "host's_gap_eV": 1.77, "levels": {"(+2/+1)": {"r²SCAN's_level_as_percent_of_HSE06's_gap": 22, "G₀W₀'s_level_above_its_valence_band_eV": 0.5, "as_percent_of_its_gap": 29, "steps": [{"from_charge": 2, "to_charge": 1, "G₀W₀'s_level_with_the_atoms_held_eV": 0.65, "r²SCAN's_relaxation_energy_eV": 0.13, "change_in_a_larger_supercell_eV": -0.01}]}, "(+1/0)": {"r²SCAN's_level_as_percent_of_HSE06's_gap": 54, "G₀W₀'s_level_above_its_valence_band_eV": 0.97, "as_percent_of_its_gap": 55, "steps": [{"from_charge": 0, "to_charge": 1, "G₀W₀'s_level_with_the_atoms_held_eV": 0.86, "r²SCAN's_relaxation_energy_eV": 0.09, "change_in_a_larger_supercell_eV": 0.01}]}}}}, "HSE06": {"method": {"name": "HSE06 supercell at one k-point, with the atoms relaxed from where r²SCAN left them after a search in PBEsol, and corrected for its size, with r²SCAN's changes of energy in a larger supercell of 96 atoms at four k-points", "program": "Our DFT code, after the semilocal runs in VASP 6.6.1, with our own scripts for the search, the relaxations and the size correction", "known_error": "As it's run here, against 18 measured levels of s and p elements on a site (13 in Si or Ge), this method was 0.08 eV off on average, or 9% of the gap (36% at worst), and mostly too high, where guessing mid-gap is 32% off. That passed our mark. The tests of the method as it's run here weren't blind: the calculation, and our rules for which values count, were refined after results on those cases had been seen, though nothing was fitted to them."}, "values": {"host_band_gap_eV": 1.67, "stable_charges": [2, 1, 0], "transition_levels": [{"charges": "+2/+1", "above_valence_band_eV": 0.47, "below_conduction_band_eV": 1.21}, {"charges": "+1/0", "above_valence_band_eV": 0.95, "below_conduction_band_eV": 0.72}], "capture_of_a_carrier": {"check_of_the_relaxation_energy": {"method": "r²SCAN in VASP, on its own structures, corrected for each cell's size", "in_the_first_supercell_at_one_k_point_eV": 0.09, "in_96_atoms_with_four_k_points_eV": 0.11}, "charge_before": 0, "captures": "hole", "zero_phonon_line_eV": 0.95, "relaxation_energy_eV": 0.11, "mean_phonon_energy_meV": 25, "huang_rhys_factor": 4.6, "classical_barrier_to_nonradiative_capture_eV": 1.54, "emission_peak_if_radiative_eV": 0.84, "emission_width_at_300_K_eV": 0.19}}}, "DD-RSH-CAM": {"method": {"name": "DD-RSH-CAM supercell at one k-point, with the atoms relaxed from where r²SCAN left them after a search in PBEsol, and corrected for its size, with r²SCAN's changes of energy in a larger supercell of 96 atoms at four k-points", "program": "Our DFT code, after the semilocal runs in VASP 6.6.1, with our own scripts for the search, the relaxations and the size correction", "known_error": "As it's run here, against 16 measured levels of s and p elements on a site (13 in Si or Ge), this method was 0.10 eV off on average, or 10% of the gap (42% at worst), and mostly too high, where guessing mid-gap is 31% off. That passed our mark. It gave no value for 2 more. The tests of the method as it's run here weren't blind: the calculation, and our rules for which values count, were refined after results on those cases had been seen, though nothing was fitted to them."}, "values": {"host_band_gap_eV": 1.89, "stable_charges": [2, 1, 0], "transition_levels": [{"charges": "+2/+1", "above_valence_band_eV": 0.53, "below_conduction_band_eV": 1.36}, {"charges": "+1/0", "above_valence_band_eV": 1.01, "below_conduction_band_eV": 0.88}], "capture_of_a_carrier": {"check_of_the_relaxation_energy": {"method": "r²SCAN in VASP, on its own structures, corrected for each cell's size", "in_the_first_supercell_at_one_k_point_eV": 0.09, "in_96_atoms_with_four_k_points_eV": 0.11}, "charge_before": 0, "captures": "hole", "zero_phonon_line_eV": 1.01, "relaxation_energy_eV": 0.11, "mean_phonon_energy_meV": null, "huang_rhys_factor": null, "classical_barrier_to_nonradiative_capture_eV": null, "emission_peak_if_radiative_eV": 0.9, "emission_width_at_300_K_eV": 0.18}}}}, "formation_energy_from_the_elements_in_mid_gap": {"about": "The guest comes from its element at 0 K, and any atom that it replaces returns to its own, so no compound limits their chemical potentials. The Fermi level is in the middle of HSE06's gap, and each method has its own lowest charge there. The elements have r²SCAN's structures and magnetic orders in each method, but for weak moments and moves worth under 0.05 eV, and any change that r²SCAN found in a larger supercell is added in each. Unless it's noted otherwise, the r²SCAN and rev-vdW-DF2 values are VASP's, shifted by our DFT code's difference from it on single points in r²SCAN. The HSE06 value comes from the same code and supercells as its levels, with no dispersion forces. The rev-vdW-DF2 value comes from single points in VASP on r²SCAN's structures and spins, at each charge within 0.5 eV of the lowest in r²SCAN. HSE06's and rev-vdW-DF2's formation energies haven't been checked against measurements.", "r²SCAN": {"program": "VASP, shifted towards our DFT code", "charge": 1, "energy_eV": 2.94}, "HSE06": {"program": "our DFT code", "charge": 1, "energy_eV": 3.0, "by_charge_with_fermi_level_at_valence_band_top_eV": {"+2": 1.7, "+1": 2.16, "0": 3.12}}, "rev-vdW-DF2": {"program": "VASP, shifted towards our DFT code", "charge": 1, "energy_eV": 2.85}, "agreement": {"on_the_sign": "they agree", "spread_eV": 0.15, "spread_as_percent_of_the_mean_size": 5}}, "explaining_quantities": {"about": "These are for the first supercell, and the charges that came out stable, except those whose energy is only an estimate. Each functional relaxes from the last one's structure, and stops once it's predicted to gain under 8 meV more (16 in r²SCAN, after its first step), so distances may be a few hundredths of an Å off its own minimum, or still the last one's. One k-point can split bonds that should be equal, by as much as 6% for a soft centre in a narrow gap, and so a splitting of that size doesn't show a real distortion. A guest's move off its site may be false too. Orbitals are Kohn–Sham ones at the supercell's one k-point, which misses the band edges, and count from that functional's own valence-band top with no correction for the cell's charge, so they aren't transition levels. The nearest atoms needn't all be bonded.", "host_band_edges_on_r²SCAN's_structure_with_the_mean_potentials_aligned": {"r²SCAN": {"valence_band_top_eV": 0.0, "conduction_band_bottom_eV": 1.28}, "HSE06": {"valence_band_top_eV": -0.18, "conduction_band_bottom_eV": 1.49}}, "host_static_permittivity_in_r²SCAN_principal_values": [12.6, 12.6, 12.6], "r²SCAN": {"moments_and_shares": "within VASP's atomic spheres", "nearest_atoms_of_the_replaced_atom_Å": {"As": [2.45, 2.45, 2.45, 2.45]}, "by_charge": {"+2": {"no_atom_moved_in_this_functional": true, "nearest_atoms_Å": {"As": [2.69, 2.69, 2.69, 2.69]}, "guest_off_its_site_Å": 0.01, "largest_move_of_a_host_atom_Å": 0.24, "the_cell's_moment_μB": 0, "highest_filled_orbital": {"eV": -0.77, "percent_on_the_guest": 1}, "lowest_empty_orbital": {"eV": 0.6, "percent_on_the_guest": 17}}, "+1": {"no_atom_moved_in_this_functional": true, "nearest_atoms_Å": {"As": [2.74, 2.74, 2.74, 2.75]}, "guest_off_its_site_Å": 0.02, "largest_move_of_a_host_atom_Å": 0.31, "the_cell's_moment_μB": 1, "moment_on_the_guest_μB": -0.01, "highest_filled_orbital": {"eV": 0.48, "percent_on_the_guest": 16}, "lowest_empty_orbital": {"eV": 0.9, "percent_on_the_guest": 16}}, "0": {"no_atom_moved_in_this_functional": true, "nearest_atoms_Å": {"As": [2.78, 2.79, 2.79, 2.79]}, "guest_off_its_site_Å": 0.02, "largest_move_of_a_host_atom_Å": 0.36, "the_cell's_moment_μB": 0, "highest_filled_orbital": {"eV": 0.79, "percent_on_the_guest": 16}, "lowest_empty_orbital": {"eV": 1.83, "percent_on_the_guest": 11}}}}, "HSE06": {"moments_and_shares": "Hirshfeld's and Voronoi's, in our DFT code", "nearest_atoms_of_the_replaced_atom_Å": {"As": [2.45, 2.45, 2.45, 2.45]}, "by_charge": {"+2": {"nearest_atoms_Å": {"As": [2.66, 2.66, 2.67, 2.66]}, "guest_off_its_site_Å": 0.0, "largest_move_of_a_host_atom_Å": 0.21, "the_cell's_moment_μB": 0, "highest_filled_orbital": {"eV": -0.81, "percent_on_the_guest": 1}, "lowest_empty_orbital": {"eV": 1.07, "percent_on_the_guest": 11}}, "+1": {"nearest_atoms_Å": {"As": [2.72, 2.72, 2.73, 2.73]}, "guest_off_its_site_Å": 0.01, "largest_move_of_a_host_atom_Å": 0.28, "the_cell's_moment_μB": 1, "moment_on_the_guest_μB": 0.05, "highest_filled_orbital": {"eV": 0.61, "percent_on_the_guest": 11}, "lowest_empty_orbital": {"eV": 1.28, "percent_on_the_guest": 10}}, "0": {"no_atom_moved_in_this_functional": true, "nearest_atoms_Å": {"As": [2.78, 2.79, 2.79, 2.79]}, "guest_off_its_site_Å": 0.02, "largest_move_of_a_host_atom_Å": 0.36, "the_cell's_moment_μB": 0, "highest_filled_orbital": {"eV": 0.85, "percent_on_the_guest": 10}, "lowest_empty_orbital": {"eV": 2.15, "percent_on_the_guest": 7}}}}, "DD-RSH-CAM": {"moments_and_shares": "Hirshfeld's and Voronoi's, in our DFT code", "nearest_atoms_of_the_replaced_atom_Å": {"As": [2.45, 2.45, 2.45, 2.45]}, "by_charge": {"+2": {"nearest_atoms_Å": {"As": [2.67, 2.67, 2.67, 2.67]}, "guest_off_its_site_Å": 0.0, "largest_move_of_a_host_atom_Å": 0.23, "the_cell's_moment_μB": 0, "highest_filled_orbital": {"eV": -0.79, "percent_on_the_guest": 1}, "lowest_empty_orbital": {"eV": 1.16, "percent_on_the_guest": 11}}, "+1": {"no_atom_moved_in_this_functional": true, "nearest_atoms_Å": {"As": [2.74, 2.74, 2.74, 2.74]}, "guest_off_its_site_Å": 0.02, "largest_move_of_a_host_atom_Å": 0.31, "the_cell's_moment_μB": 1, "moment_on_the_guest_μB": 0.06, "highest_filled_orbital": {"eV": 0.61, "percent_on_the_guest": 10}, "lowest_empty_orbital": {"eV": 1.35, "percent_on_the_guest": 10}}, "0": {"no_atom_moved_in_this_functional": true, "nearest_atoms_Å": {"As": [2.78, 2.78, 2.78, 2.79]}, "guest_off_its_site_Å": 0.02, "largest_move_of_a_host_atom_Å": 0.36, "the_cell's_moment_μB": 0, "highest_filled_orbital": {"eV": 0.87, "percent_on_the_guest": 10}, "lowest_empty_orbital": {"eV": 2.19, "percent_on_the_guest": 7}}}}}, "structure": {"host": {"relaxed_in": "r²SCAN", "relaxed_by": "our DFT code", "cell": {"a": 5.671}, "sites": [["Ga", "3c", 0, 0.5, 0.5], ["Al", "1a", 0, 0, 0], ["As", "4e", 0.2498, 0.2498, 0.2498]], "starting_structure": "an ordered model of a disordered alloy, made by putting other elements into a structure from the Materials Project or the Crystallography Open Database and relaxing it with the learned potential PET-OMat"}, "defect_in_r²SCAN": {"supercell_vectors_Å": [[-5.671, -5.671, 5.671], [-5.671, 5.671, 5.671], [-5.671, 0.0, -11.342]], "the_16_nearest_atoms_from_the_guest_by_charge_Å": {"+2": [["As", 1.56, 1.55, 1.55], ["As", -1.56, 1.55, -1.55], ["As", 1.56, -1.54, -1.55], ["As", -1.56, -1.54, 1.56], ["Ga", -0.06, -2.87, -2.88], ["Ga", 0.07, -2.87, 2.88], ["Ga", -2.89, -2.87, -0.06], ["Ga", 2.89, -2.87, 0.06], ["Ga", -2.88, 0.07, 2.88], ["Ga", 2.89, 0.07, -2.88], ["Ga", -2.9, -0.05, -2.89], ["Ga", 0.03, 2.9, -2.89], ["Ga", -0.03, 2.9, 2.89], ["Ga", 2.9, -0.05, 2.89], ["Ga", -2.9, 2.9, 0.04], ["Ga", 2.9, 2.9, -0.04]], "+1": [["As", 1.56, -1.59, -1.59], ["As", -1.59, 1.57, -1.59], ["As", 1.58, 1.59, 1.58], ["As", -1.6, -1.6, 1.56], ["Ga", 2.87, 0.03, -2.88], ["Ga", -2.9, 0.03, 2.85], ["Ga", 2.88, -0.03, 2.88], ["Ga", 0.02, -2.89, 2.88], ["Ga", 2.88, -2.89, 0.02], ["Ga", -0.03, 2.9, 2.88], ["Ga", 2.88, 2.9, -0.04], ["Ga", 0.0, 2.89, -2.9], ["Ga", -0.05, -2.88, -2.91], ["Ga", -2.91, -2.89, -0.05], ["Ga", -2.91, 2.89, 0.0], ["Ga", -2.9, -0.03, -2.9]], "0": [["As", 1.6, -1.62, -1.61], ["As", -1.6, 1.62, -1.61], ["As", 1.61, 1.63, 1.59], ["As", -1.61, -1.63, 1.59], ["Ga", -2.88, 0.02, 2.84], ["Ga", 2.88, 0.02, -2.87], ["Ga", 2.89, 0.02, 2.87], ["Ga", 0.02, -2.88, 2.88], ["Ga", 0.0, 2.91, 2.88], ["Ga", -2.88, 0.01, -2.9], ["Ga", 2.91, -2.88, -0.01], ["Ga", -2.9, -2.89, -0.03], ["Ga", -0.02, -2.88, -2.91], ["Ga", -2.89, 2.91, -0.01], ["Ga", 0.01, 2.9, -2.9], ["Ga", 2.9, 2.91, -0.02]]}}}, "notes": {"on all the methods": ["Charges from +2 to −2 were calculated, in a supercell of 48 atoms whose images lie 9.8 Å apart. There, at one mean-value k-point, away from Γ, VASP relaxed 54 defect structures with PBEsol, and then, with r²SCAN, the best at each charge that the defect held. A relaxation stops, often at its first step in the second functional, once it is predicted to gain under 4 meV more in the first or 8 meV in the second (16 after its first step), and that gain is counted. One that runs out of steps may have up to 50 meV left. The size correction (after Kumagai and Oba) uses a static permittivity of 12.6. Of the structures in PBEsol, 32 began from random distortions, at charges of +2, +1, 0 and −1. Where PBEsol left other forms near the best there, the lowest few were relaxed in r²SCAN too. Last, five in PBEsol began from the best structure of a nearby charge. That stage found no clearly lower state that is counted.", "Spin–orbit coupling is left out, and could move a level in the 6p shell of Bi by half an eV or more, though hardly one in its 6s shell.", "Only the nearest neighbours are listed, so longer bonds may be left out.", "Every value leaves out spin–orbit coupling, which in r²SCAN narrows the host's gap by 0.10 eV (8%).", "The host was relaxed with its symmetry kept. On a coarser k-mesh that both codes took, VASP's gap with the supercell's PAW files differs from our DFT code's in HSE06 by −0.017 eV (−1.0%), and in DD-RSH-CAM by −0.084 eV (−4.5%). The conduction-band bottom is set by our DFT code's gap, so depths below it from VASP's cells would change by as much against VASP's own.", "DD-RSH-CAM's share of exact exchange comes from the electronic permittivity in r²SCAN, and wasn't made self-consistent. Fitted to the screening in the random-phase approximation on r²SCAN's bands, its inverse range is 1.20 Å⁻¹.", "The search can still miss a lower structure. In 91 settled defects of a random sample, twelve further random starting structures at each charge that they held lowered the least energy at some Fermi level by over 0.1 eV in 11, in r²SCAN's first supercell. The median of those falls was 0.4 eV (17% of the gap), and the largest 1.9 eV. Counting unstable charges too, 27 of 424 states fell by over 0.1 eV. This record's values include no such further random structures.", "To scale any error here, 0.1 eV is 6% of this crystal's gap in HSE06. The tests and other runs of ours that the methods' notes cite mostly used earlier builds of the programs."], "on r²SCAN": ["Aligned by the mean electrostatic potential, HSE06's valence-band top lies 0.18 eV below r²SCAN's, and its conduction-band bottom 0.21 eV above r²SCAN's, whose gap is 1.28 eV with the supercell's settings. Unless it is said below, a deep level stays put while those edges move, so its depth changes by that edge's shift.", "With r²SCAN, VASP also relaxed the states that are stable or nearly so in a larger supercell, of 96 atoms whose images lie 13.9 Å apart, and corrected them likewise. That changed their energies by −0.03 eV at +2, −0.04 eV at +1 and −0.03 eV at 0. In that cell they and the perfect crystal were last relaxed with four k-points in place of one, which by itself changed their energies by up to 0.05 eV. The results include those changes, while the structures and the relaxation that follows a capture are the first cell's. Any other charge takes the change of the nearest one that was repeated. Counting from the valence-band top, the first cell alone gave (+2/+1) at 0.37 eV; (+1/0) at 0.89 eV.", "No negative state was found to be stable in the gap (though the crossing (0/−1) lies only 0.46 eV inside the conduction band).", "At a charge of +2, it has 4 As at 2.69 Å, where Al had 4 As at 2.45 Å. At a charge of +1, with one unpaired electron and 79% of the atoms' spin on four As, it has 4 As at 2.74 Å, where Al had 4 As at 2.45 Å. At a charge of 0, it has 4 As at 2.79 Å, where Al had 4 As at 2.45 Å.", "At a charge of −2 it or the atoms near it can rearrange, but the best such structure that was found misses being stable by 0.77 eV where it comes nearest: it has 4 As at 2.77 to 3.18 Å and 1 Ga at 2.96 Å, where Al had 4 As at 2.45 Å, and lies 0.9 Å off the site, and one As atom has moved 1.2 Å away from the defect's site.", "These energies put the crystal 3 meV per atom above its competing phases of other formulas, which is within the functional's error, so it is taken as level with them, which narrows the chemical potentials' range or fixes them.", "At a charge of 0 the defect can capture a hole from the valence-band top, which frees 0.90 eV. The atoms then move, by 1.3 amu^½ Å in mass-weighted distance, and give 0.09 eV to phonons, so the emission peaks at 0.81 eV. Of that relaxation, 0.03 eV is the correction for the cell's size, mostly for the ions' polarisation beyond it. The motion and its forces are only those within the cell. They relax too little within the cell for the phonons' energy to be told from noise, but by a classical estimate the band is 0.16 eV wide at half its height at 300 K. As it came, that energy is 25 meV, for a Huang–Rhys factor of 3.7, which is only for information. The two states' parabolas cross 1.8 eV up, which is the classical barrier to capture without light. Any error in HSE06's gap passes into these energies. With so little relaxation the barrier can't be told from noise either. In our tests of an earlier version of this method in GaN, emission peaks were 0.15 to 0.9 eV too low, or 4 to 26% of its gap.", "The chemical potentials rest on energies at 0 K in r²SCAN, by our DFT code, of the elements, the host and any competing phases, each relaxed within its symmetry and searched for lower magnetic states in small cells. Those phases were picked from lists of known and predicted crystals by earlier calculations and learned potentials' estimates, so one may have been missed. Unmeasured cells that seem to be only the host with a little of the guest weren't counted.", "The formation energy depends only on the difference between the two chemical potentials, and other pairs may give the same.", "The potentials depend on a compound of which our lists have no measured structure. If it isn't really so stable, the defect would usually cost less."], "on HSE06": ["Our DFT code then relaxed the perfect cell and five of the defect's structures in HSE06, on the same lattice. The perfect cell's atoms hardly moved. The valence-band top and the gap of 1.67 eV are HSE06's by our DFT code for the crystal's own cell, whose atoms were relaxed likewise, but on a k-mesh and with its symmetry kept. That hardly changed the gap.", "At each structure's end our DFT code searched for a lower electronic state, with the net spin free. The atoms were held in that search, so it can miss a state that is lower only once they have moved. For the states that count it found none more than 0.03 eV lower.", "With r²SCAN, VASP also relaxed the states that are stable or nearly so in a larger supercell, of 96 atoms whose images lie 13.9 Å apart, and corrected them likewise. That changed their energies by −0.03 eV at +2, −0.04 eV at +1 and −0.03 eV at 0. In that cell they and the perfect crystal were last relaxed with four k-points in place of one, which by itself changed their energies by up to 0.05 eV. HSE06 wasn't run in that cell, and its energies at those charges are given the same changes. Any other charge takes the change of the nearest one that was repeated.", "As the Fermi level rises through the gap, the defect's charge goes from +2 to +1, then 0. (+2/+1) lies 0.47 eV above the valence-band top and 1.21 eV below the conduction-band bottom. (+1/0) lies 0.95 eV above the valence-band top and 0.72 eV below the conduction-band bottom. No negative state was found to be stable in the gap (though the crossing (0/−1) lies only 0.47 eV inside the conduction band).", "Counting from the valence-band top, the study from r²SCAN's energies, in the same gap, has (+2/+1) at 0.36 eV; (+1/0) at 0.90 eV.", "At a charge of +2, it has 4 As at 2.66 Å, where Al had 4 As at 2.45 Å. At a charge of +1, with one unpaired electron and 65% of the atoms' spin on four As, it has 4 As at 2.73 Å, where Al had 4 As at 2.45 Å. At a charge of 0, it has 4 As at 2.79 Å, where Al had 4 As at 2.45 Å.", "At a charge of −2 it can rearrange, but the best such structure that was found misses being stable by 0.75 eV where it comes nearest: it has 4 As at 2.74 to 3.17 Å and 1 Ga at 2.93 Å, where Al had 4 As at 2.45 Å, and lies 0.9 Å off the site, and one As atom has moved 1.2 Å away from the defect's site.", "The defect's own relaxation in HSE06 gained 0.01 eV at +2, 0.00 eV at +1, 0.00 eV at 0, 0.01 eV at −1 and 0.02 eV at −2.", "At a charge of 0 the defect can capture a hole from the valence-band top, which frees 0.95 eV. The atoms then move, by 1.5 amu^½ Å in mass-weighted distance, and give 0.11 eV to phonons, so the emission peaks at 0.84 eV. Of that relaxation, 0.03 eV is the correction for the cell's size, mostly for the ions' polarisation beyond it. The motion and its forces are only those within the cell. By the forces that set off that motion, the phonons' mean energy is 25 meV, and so the Huang–Rhys factor is 4.6. That makes the band 0.13 eV wide at half its height in the cold, and 0.19 eV at 300 K. The two states' parabolas cross 1.5 eV up, which is the classical barrier to capture without light. Any error in HSE06's gap passes into these energies. Stiff modes rule the phonons' mean energy, so the Huang–Rhys factor is a lower bound. This hybrid's light, as it's calculated here, wasn't checked against measurement."], "on DD-RSH-CAM": ["Our DFT code then relaxed the perfect cell and five of the defect's structures in DD-RSH-CAM, on the same lattice. The perfect cell's atoms moved by up to 0.01 Å, which gained 0.01 eV, and the defect's structures were given the same moves beforehand. The valence-band top and the gap of 1.89 eV are DD-RSH-CAM's by our DFT code for the crystal's own cell, whose atoms were relaxed likewise, but on a k-mesh and with its symmetry kept. That widened the gap by 0.01 eV. DD-RSH-CAM's share of exact exchange falls from 100% at short range to 9% at long range, which is the inverse of the crystal's electronic permittivity, and is half way between at 0.4 Å.", "At each structure's end our DFT code searched for a lower electronic state, with the net spin free. The atoms were held in that search, so it can miss a state that is lower only once they have moved. For the states that count it found none more than 0.03 eV lower.", "With r²SCAN, VASP also relaxed the states that are stable or nearly so in a larger supercell, of 96 atoms whose images lie 13.9 Å apart, and corrected them likewise. That changed their energies by −0.03 eV at +2, −0.04 eV at +1 and −0.03 eV at 0. In that cell they and the perfect crystal were last relaxed with four k-points in place of one, which by itself changed their energies by up to 0.05 eV. DD-RSH-CAM wasn't run in that cell, and its energies at those charges are given the same changes. Any other charge takes the change of the nearest one that was repeated.", "As the Fermi level rises through the gap, the defect's charge goes from +2 to +1, then 0. (+2/+1) lies 0.53 eV above the valence-band top and 1.36 eV below the conduction-band bottom. (+1/0) lies 1.01 eV above the valence-band top and 0.88 eV below the conduction-band bottom. No negative state was found to be stable in the gap (though the crossing (0/−1) lies only 0.22 eV inside the conduction band).", "Counting from the valence-band top, the study from r²SCAN's energies, in HSE06's gap of 1.7 eV, has (+2/+1) at 0.36 eV; (+1/0) at 0.90 eV. That puts (+2/+1) 1.31 eV and (+1/0) 0.77 eV below HSE06's conduction-band bottom.", "At a charge of +2, it has 4 As at 2.67 Å, where Al had 4 As at 2.45 Å. At a charge of +1, with one unpaired electron and 64% of the atoms' spin on four As, it has 4 As at 2.74 Å, where Al had 4 As at 2.45 Å. At a charge of 0, it has 4 As at 2.78 Å, where Al had 4 As at 2.45 Å.", "At a charge of −2 it can rearrange, but the best such structure that was found misses being stable by 0.30 eV where it comes nearest: it has 4 As at 2.73 to 3.11 Å and 1 Ga at 2.96 Å, where Al had 4 As at 2.45 Å, and lies 0.9 Å off the site, and one As atom has moved 1.2 Å away from the defect's site.", "The defect's own relaxation in DD-RSH-CAM gained 0.00 eV at +2, 0.00 eV at +1, 0.00 eV at 0, 0.01 eV at −1 and 0.02 eV at −2.", "At a charge of 0 the defect can capture a hole from the valence-band top, which frees 1.01 eV. The atoms then move, by 1.3 amu^½ Å in mass-weighted distance, and give 0.11 eV to phonons, so the emission peaks at 0.90 eV. Of that relaxation, 0.03 eV is the correction for the cell's size, mostly for the ions' polarisation beyond it. The motion and its forces are only those within the cell. They relax too little within the cell for the phonons' energy to be told from noise, but by a classical estimate the band is 0.18 eV wide at half its height at 300 K. As it came, that energy is 26 meV, for a Huang–Rhys factor of 4.2, which is only for information. The two states' parabolas cross 1.8 eV up, which is the classical barrier to capture without light. Any error in DD-RSH-CAM's gap passes into these energies. With so little relaxation the barrier can't be told from noise either. This hybrid's light, as it's calculated here, wasn't checked against measurement."]}, "run_times": ["HSE06 single point, with a search for lower states, in our DFT code, 2 runs (48 atoms): 113 to 128 s each on 8 vCPUs (AMD EPYC).", "HSE06 relaxation, with a search for lower states, in our DFT code, 6 runs (48 atoms): 70 to 598 s each on 8 vCPUs (AMD EPYC, Intel Xeon).", "HSE06 band edges of the host in our DFT code (8 atoms): 5 s on 16 vCPUs (AMD EPYC).", "HSE06 relaxation of the host's own cell in our DFT code (8 atoms): 14 s on 8 vCPUs (AMD EPYC).", "HSE06 band edges of the host in our DFT code (8 atoms): 12 s on 8 vCPUs (AMD EPYC).", "DD-RSH-CAM single point, with a search for lower states, in our DFT code, 2 runs (48 atoms): 141 to 208 s each on 8 vCPUs (AMD EPYC).", "DD-RSH-CAM relaxation, with a search for lower states, in our DFT code, 6 runs (48 atoms): 105 to 932 s each on 8 vCPUs (AMD EPYC, Intel Xeon).", "DD-RSH-CAM band edges of the host in our DFT code (8 atoms): 8 s on 16 vCPUs (AMD EPYC).", "DD-RSH-CAM relaxation of the host's own cell in our DFT code (8 atoms): 29 s on 8 vCPUs (Intel Xeon).", "DD-RSH-CAM band edges of the host in our DFT code (8 atoms): 76 s on 8 vCPUs (Intel Xeon).", "HSE06 single point of a reference in our DFT code, 2 runs (1 to 2 atoms): 11 to 16 s each on 8 vCPUs (AMD EPYC).", "r²SCAN single point, with a search for lower states, in our DFT code, 4 runs (48 atoms): 27 to 65 s each on 8 vCPUs (AMD EPYC, Intel Xeon).", "r²SCAN single point of a reference in our DFT code, 2 runs (1 to 2 atoms): 2 to 3 s each on 8 vCPUs (AMD EPYC).", "G₀W₀ of the host in our DFT code (8 atoms): 9 s on 16 vCPUs (AMD EPYC).", "G₀W₀ of a doped supercell in our DFT code, 2 runs (48 atoms): 111 to 180 s each on 16 vCPUs (Intel Xeon)."]}